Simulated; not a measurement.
{"formula": "Ba3SrMo4O16", "space_group": "P1", "property": "relaxed structure and formation energy", "method": {"name": "r²SCAN", "program": "dft", "known_error": "On oxides and halides in our tests, it missed measured formation enthalpies by 0.07 eV per atom and volumes by 1% on average. Its competing phases and elements may have used any of our builds. Put on one zero, their energies agreed within 0.13 meV per atom in nine of ten, but about one magnetic run in fifty ended in another state."}, "notes": ["A learned potential took the relaxation's first steps, and DFT finished it. No distortion of lower symmetry was looked for, except any that an order of spins or orbitals brings, so the crystal may be unstable against one.", "The hull is built from a list of measured and predicted phases of these elements, in the same method. Most of those were relaxed by a learned potential and then loosely by DFT, which in a few left the potential's cell as it was.", "In our tests the cohesive energies of 22 transition metals missed by 0.4 eV per atom on average, and a compound carries its elements' errors in proportion.", "A label such as Ba1 counts that element's sites, in the structure's order.", "The formation energy is relative to bcc Ba, fcc Sr (ferromagnetic in r²SCAN, unlike the real metal; the moments lower that metal by about 8 meV per Sr atom), bcc Mo and O₂ molecules.", "Our list of phases has no other structure of this formula, so none was compared.", "The relaxed crystal is itself among the listed phases, one from the Materials Project.", "In a wide-gap oxide of Ti, V, Nb, Ta, Mo or W, the gap in r²SCAN is typically 0 to 15% below the measured edge of absorption, by our tests."], "caution": "Some of these results are doubtful; see the notes after them.", "values": {"formation_energy_eV_per_atom": -2.759, "energy_above_hull_meV_per_atom": 5, "cohesive_energy_eV_per_atom": 5.92, "band_gap_eV": 4.41, "density_g_per_cm3": 4.86, "volume_Å3_per_atom": 16.22, "magnetic_order": "none", "dimensions_of_bonding": 3, "is_polar": true, "nearest_neighbours_Å": {"Mo–O": 1.77, "Sr–O": 2.62, "Ba–O": 2.71}, "neighbours": {"Ba1, Ba2 and Ba3": "8 O at 2.71 to 2.82 Å [BaO₈ triangular dodecahedron]", "Sr": "8 O at 2.62 to 2.69 Å [SrO₈ triangular dodecahedron]", "Mo1, Mo2, Mo3 and Mo4": "4 O at 1.77 to 1.78 Å [MoO₄ tetrahedron, angles 107 to 113°]", "O1, O3, O5, O8, O10, O12, O14 and O15": "1 Mo at 1.77 to 1.78 Å, 1 Sr at 2.62 to 2.69 Å and 1 Ba at 2.73 to 2.77 Å", "O2, O4, O6, O7, O9, O11, O13 and O16": "1 Mo at 1.77 Å and 2 Ba at 2.71 to 2.82 Å"}, "shortest_distances_of_other_pairs_Å": {"Sr–Mo": 3.89, "Ba–Mo": 3.89}, "lowest_mixture_of_other_formulas": [{"formula": "BaMoO4", "space_group": "I4_1/a", "share_of_atoms": 0.75, "formation_energy_eV_per_atom": -2.761, "structure_is_from": "the Materials Project"}, {"formula": "SrMoO4", "space_group": "I4_1/a", "share_of_atoms": 0.25, "formation_energy_eV_per_atom": -2.772, "structure_is_from": "the Materials Project"}], "energy_above_that_mixture_meV_per_atom": 5}, "structure": {"cell": {"a": 5.561, "b": 7.418, "c": 10.814, "alpha": 72.61, "beta": 75.07, "gamma": 68}, "sites": [["Ba", "1a", 0, 0, 0], ["Ba", "1a", 0.0032, 0.5022, 0.4957], ["Ba", "1a", 0.7504, 0.6244, 0.8725], ["Sr", "1a", 0.7507, 0.1268, 0.3742], ["Mo", "1a", 0.2505, 0.3705, 0.1279], ["Mo", "1a", 0.2509, 0.8815, 0.6182], ["Mo", "1a", 0.5009, 0.755, 0.2526], ["Mo", "1a", 0.5023, 0.2474, 0.743], ["O", "1a", 0.0366, 0.1095, 0.5401], ["O", "1a", 0.0513, 0.6073, 0.0522], ["O", "1a", 0.081, 0.1981, 0.1547], ["O", "1a", 0.1098, 0.6926, 0.6445], ["O", "1a", 0.1848, 0.8163, 0.3503], ["O", "1a", 0.19, 0.3037, 0.8444], ["O", "1a", 0.2941, 0.8854, 0.774], ["O", "1a", 0.3152, 0.3676, 0.2806], ["O", "1a", 0.461, 0.7572, 0.0948], ["O", "1a", 0.4605, 0.2431, 0.5867], ["O", "1a", 0.5539, 0.3141, 0.0201], ["O", "1a", 0.5649, 0.8333, 0.5175], ["O", "1a", 0.6545, 0.4285, 0.7215], ["O", "1a", 0.6596, 0.9318, 0.2333], ["O", "1a", 0.6961, 0.5156, 0.3288], ["O", "1a", 0.7055, 0.0152, 0.8218]], "relaxed_in": "r²SCAN", "before_relaxation": {"source": "a calculated one from the Materials Project", "space_group": "P1", "cell": {"a": 5.636, "b": 7.558, "c": 10.984, "alpha": 72.22, "beta": 75.13, "gamma": 68.11}, "sites": [["Ba", "1a", 0, 0, 0], ["Ba", "1a", 0.0014, 0.4997, 0.4972], ["Ba", "1a", 0.7507, 0.6248, 0.8738], ["Sr", "1a", 0.7506, 0.1249, 0.3736], ["Mo", "1a", 0.2506, 0.3719, 0.1266], ["Mo", "1a", 0.2506, 0.8779, 0.6207], ["Mo", "1a", 0.4997, 0.7507, 0.2511], ["Mo", "1a", 0.5018, 0.2487, 0.7461], ["O", "1a", 0.0419, 0.1086, 0.5409], ["O", "1a", 0.0527, 0.6072, 0.0473], ["O", "1a", 0.0846, 0.1968, 0.1521], ["O", "1a", 0.0986, 0.6958, 0.645], ["O", "1a", 0.1819, 0.8129, 0.348], ["O", "1a", 0.189, 0.3054, 0.847], ["O", "1a", 0.293, 0.8765, 0.7779], ["O", "1a", 0.3082, 0.3675, 0.282], ["O", "1a", 0.4579, 0.7522, 0.0941], ["O", "1a", 0.4645, 0.2464, 0.5878], ["O", "1a", 0.5604, 0.3176, 0.0237], ["O", "1a", 0.5662, 0.8284, 0.5202], ["O", "1a", 0.6575, 0.4274, 0.726], ["O", "1a", 0.6581, 0.9282, 0.2317], ["O", "1a", 0.6966, 0.5105, 0.3274], ["O", "1a", 0.7003, 0.0157, 0.8269]]}}, "notes_on_the_results": {"notes": ["Through its 8 O, Ba1 shares edges with 3 Ba and 1 Sr, and corners with 8 Mo. Through its 8 O, Ba2 shares edges with 1 Ba and 3 Sr, and corners with 8 Mo. Through its 8 O, Ba3 shares edges with 4 Ba, and corners with 8 Mo. Through its 8 O, Sr shares edges with 4 Ba, and corners with 8 Mo. Through their 4 O, Mo1 and Mo2 each share corners with 6 Ba and 2 Sr. Through its 4 O, Mo3 shares corners with 5 Ba and 3 Sr. Through its 4 O, Mo4 shares corners with 7 Ba and 1 Sr.", "No moments survive from a start with parallel spins.", "Whether the band gap is direct is left open, since the calculated cell is nearly 2 copies of a smaller one, whose bands it folds together."]}, "run_times": {"relaxation_and_ground_state": ["The learned potential PET-MAD, first guess at the structure, which DFT may not use (24 atoms): 15 s on 4 vCPUs (Intel Xeon).", "r²SCAN single point, 2 runs (24 atoms): 18 s (24 k-points, spin-polarised) and 29 s (105 k-points) on 16 vCPUs (AMD EPYC).", "r²SCAN relaxation (24 atoms, 24 k-points, 4 steps): 16 s on 16 vCPUs (AMD EPYC).", "r²SCAN single point with band energies, 2 runs (24 atoms, 24 k-points): 11 s (bands at 7 k-points) and 34 s (bands at 106 k-points) on 16 vCPUs (AMD EPYC).", "Together these used 30 vCPU-minutes."]}}